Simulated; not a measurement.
{"formula": "AlSiAsSe", "space_group": "P3m1", "property": "band gap under pressure", "method": {"name": "r²SCAN+rVV10, from cells of slightly less and more volume with the shape and atoms relaxed, at 0 K", "program": "dft", "known_error": "In our tests of r²SCAN on nine mostly stiff crystals without moments, the gap's dE/d ln V was on average 1.0 eV from the measured one and its dE/dP 7 meV per GPa, though a soft crystal's error per GPa can be many times that."}, "notes": ["Its molecules, chains or layers are only weakly bound to one another, so the modulus, and any slope per GPa, is rough.", "The remaining notes are on the crystal's structure and ground state.", "The gap in r²SCAN+rVV10 is typically 20 to 30% too narrow, by our tests."], "values": {"gap_slope_with_pressure_meV_per_GPa": -320, "gap_slope_with_log_volume_eV": 7.82, "least_direct_gap_slope_with_log_volume_eV": 2.84, "hydrostatic_bulk_modulus_GPa": 24.5}, "structure": {"cell": {"a": 3.718, "c": 8.024}, "sites": [["Al", "1a", 0, 0, 0], ["Si", "1a", 0, 0, 0.3026], ["As", "1b", "1/3", "2/3", 0.4363], ["Se", "1c", "2/3", "1/3", 0.8591]], "relaxed_in": "r²SCAN+rVV10", "starting_structure": "a calculated one from the Alexandria database"}, "ground_state": {"method": "r²SCAN+rVV10", "program": "dft", "energy_above_hull_meV_per_atom": 90, "band_gap_eV": 1.13, "magnetic_order": "none"}, "notes_on_the_results": {"notes": ["With 2% less and more volume (steps of 0.02 in ln V), and the shape and atoms relaxed, the pressure changes by +0.55 and −0.43 GPa, which is a bulk modulus of 24.5 GPa. Each 1% of volume changes a by 0.10% and c by 0.81%.", "The r²SCAN+rVV10 gap changes by −161 meV when squeezed and by +152 meV when stretched, so dE/d ln V is 7.82 eV and dE/dP is −319.6 meV per GPa.", "The least direct gap changes by −62 meV when squeezed and by +52 meV when stretched, so its dE/d ln V is 2.84 eV and its dE/dP is −116.1 meV per GPa."]}, "run_times": {"this_property": ["r²SCAN+rVV10 relaxation in a fixed cell, 5 runs (4 atoms, 500 k-points): from 12 s (1 step) to 30 s (6 steps) on 4 vCPUs, summing to 1.9 min.", "r²SCAN+rVV10 single point with band energies, 3 runs (4 atoms, 108 k-points, bands at 53 k-points): 6 to 8 s each on 4 vCPUs, summing to 21 s.", "Together these used 8.8 vCPU-minutes."]}}